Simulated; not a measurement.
{"formula": "LaRh2Sb2", "space_group": "P4/nmm", "property": "a calculation that gave no result", "of": {"calculation": "magnetocrystalline anisotropy", "settings": {"functional": "r2SCAN", "self-consistent": false}}, "method": {"name": "magnetocrystalline anisotropy, for the crystal as relaxed in r²SCAN", "program": "dft"}, "notes": ["The remaining notes are on the crystal's structure and ground state.", "The magnetic orders were compared without spin–orbit coupling, which is strong on Rh, and can change which is lowest."], "caution": "The crystal's structure or ground state is in some doubt; see the notes after the results.", "structure": {"origin_choice": 2, "cell": {"a": 4.568, "c": 10.447}, "sites": [["La", "2c", 0.25, 0.25, 0.2473], ["Rh", "2a", 0.75, 0.25, 0], ["Rh", "2c", 0.25, 0.25, 0.6207], ["Sb", "2b", 0.75, 0.25, 0.5], ["Sb", "2c", 0.25, 0.25, 0.8692]], "relaxed_in": "r²SCAN", "starting_structure": "a calculated one, made by putting other elements into a structure from the Materials Project or the Crystallography Open Database and relaxing it with the learned potential PET-OMat"}, "ground_state": {"method": "r²SCAN", "program": "dft", "energy_above_hull_meV_per_atom": 0, "magnetic_order": "antiferromagnetic", "kind_of_order_is_decided_in_this_method": false}, "notes_on_the_results": {"notes": ["The anisotropy is not settled, since the spins' response to spin–orbit coupling could not be solved.", "The remaining notes are on the crystal's structure and ground state.", "The magnetic order is undecided, since the lowest states are too close to rank with confidence. DFT often gives a metal weak moments that the real one lacks, so this one's may not be real."]}, "run_times": {"this_calculation": ["r²SCAN single point with force-theorem magnetic anisotropy, stopped by an error (20 atoms, 98 k-points, spin-polarised): 65 s on 16 vCPUs (AMD EPYC)."]}}